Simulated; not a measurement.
{"formula": "SrMg2P2", "space_group": "P-3m1", "property": "Seebeck coefficient against doping and temperature", "of": {"carriers": "electrons"}, "method": {"name": "Boltzmann equation at a constant relaxation time, on HSE06's bands with spin–orbit coupling, as our own script fitted them to its levels and r²SCAN's", "program": "The DFT code and BoltzTraP2 26.3.1", "known_error": "In our only tests with gaps over 1 eV in r²SCAN, on three oxides and TiCoSb, whose gaps reach 2.2 eV, it fell short of all 14 measured coefficients, typically by a third."}, "notes": ["BoltzTraP2 interpolated the bands from 356 k-points that symmetry leaves distinct, and misses further points near the edges by about 3 meV.", "Each mass is that of one parabolic band with as many electrons and the same conductivity or Seebeck coefficient.", "The values without an axis are for grains of all orientations side by side.", "While one sign of carrier conducts, the coefficient depends on how the relaxation time changes with energy, and not on its length. The second set of values has scattering in proportion to the density of states, which in doped crystals missed measurements by more, nearly always falling short, and sometimes had the wrong sign.", "The highest power factor is sought among the dopings of 10¹⁷ to 10²¹ per cm³ that give the coefficient the carriers' own sign, and leave the Fermi level within 0.5 eV of the gap.", "Doping only moves the Fermi level in the static crystal's bands, which is crude at 10²¹ per cm³. Phonon drag and polarons are left out, and whether the crystal can be so doped or so heated isn't calculated.", "The remaining notes are on the crystal's structure and ground state.", "The gap in r²SCAN is typically 20 to 30% too narrow, by our tests."], "structure": {"cell": {"a": 4.298, "c": 7.257}, "sites": [["Sr", "1a", 0, 0, 0], ["Mg", "2d", "1/3", "2/3", 0.3713], ["P", "2d", "1/3", "2/3", 0.7344]], "relaxed_in": "r²SCAN", "starting_structure": "a calculated one, made by putting other elements into a structure from the Materials Project or the Crystallography Open Database and relaxing it with the learned potential PET-OMat"}, "values": {"net_doping_per_cm3": [1e+18, 1e+19, 1e+20, 1e+21], "seebeck_coefficient_microvolt_per_K": {"300 K": [-528, -331, -149, -36], "600 K": [-615, -417, -225, -70], "900 K": [-664, -466, -271, -99]}, "seebeck_coefficient_with_scattering_by_density_of_states_microvolt_per_K": {"300 K": [-480, -286, -114, -23], "600 K": [-571, -374, -186, -46], "900 K": [-622, -424, -231, -68]}, "seebeck_coefficient_by_axis_microvolt_per_K": {"a": {"300 K": [-527, -331, -148, -35], "600 K": [-614, -416, -223, -69], "900 K": [-663, -465, -270, -99]}, "c": {"300 K": [-535, -339, -158, -45], "600 K": [-630, -432, -240, -78], "900 K": [-678, -480, -284, -99]}}, "conductivity_over_relaxation_time_1e18_per_ohm_m_s": {"300 K": [0.072, 0.72, 7.1, 65], "600 K": [0.07, 0.69, 6.9, 64], "900 K": [0.067, 0.67, 6.7, 62]}, "conductivity_over_relaxation_time_by_axis_1e18_per_ohm_m_s": {"a": {"300 K": [0.099, 0.99, 9.7, 87], "600 K": [0.095, 0.95, 9.4, 85], "900 K": [0.092, 0.92, 9.1, 83]}, "c": {"300 K": [0.017, 0.17, 1.7, 21], "600 K": [0.018, 0.18, 1.8, 20], "900 K": [0.019, 0.19, 1.9, 20]}}, "fermi_level_above_the_conduction_band_bottom_eV": {"300 K": [-0.09, -0.03, 0.05, 0.27], "600 K": [-0.24, -0.12, 0.01, 0.26], "900 K": [-0.41, -0.23, -0.04, 0.25]}, "conductivity_mass_in_electron_masses": {"300 K": [0.39, 0.39, 0.4, 0.43], "600 K": [0.41, 0.41, 0.41, 0.44], "900 K": [0.42, 0.42, 0.42, 0.45]}, "seebeck_mass_in_electron_masses": {"300 K": [1.3, 1.3, 1.3, 1.2], "600 K": [1.3, 1.3, 1.3, 1.2], "900 K": [1.3, 1.3, 1.2, 1.2]}, "highest_power_factor_over_relaxation_time_1e10_W_per_m_K2_s": {"300 K": 16, "600 K": 41, "900 K": 68}, "doping_at_that_power_factor_per_cm3": {"300 K": 1e+20, "600 K": 3e+20, "900 K": 5e+20}, "seebeck_coefficient_at_that_power_factor_microvolt_per_K": {"300 K": -138, "600 K": -144, "900 K": -150}, "gap_of_these_bands_eV": 2.09}, "ground_state": {"method": "r²SCAN", "program": "dft", "energy_above_hull_meV_per_atom": 0, "magnetic_order": "none"}, "notes_on_the_results": {"notes": ["The bands are r²SCAN's, corrected by a fit to HSE06's own levels at 60 k-points. Near the edges the fit misses a point that is left out of it by about 2 meV, on average.", "The bands have a gap of 2.09 eV, against a gap of 1.79 eV in r²SCAN with spin–orbit coupling.", "Within 0.3 eV of their bottom, the conduction bands have minima at M (3 valleys). Valleys with a barrier of under 15 meV between them count as one."]}, "run_times": {"this_property": ["r²SCAN+SOC single point with band energies, 3 runs (5 atoms, 108 k-points): from 6 s (bands at 12 k-points) to 9 s (bands at 44 k-points) on 4 vCPUs (AMD EPYC), summing to 23 s.", "r²SCAN+SOC single point with band energies, 2 runs (5 atoms, 108 k-points): 11 s (bands at 177 k-points) and 12 s (bands at 176 k-points) on 16 vCPUs (AMD EPYC).", "Gaussian-process model of a hybrid's correction to the bands, 3 runs: 2 s each on 4 vCPUs (Intel Xeon), summing to 6 s.", "HSE06+SOC single point with band energies, 2 runs (5 atoms, 75 k-points, light settings): 40 s (bands at 20 k-points) and 43 s (bands at 28 k-points) on 16 vCPUs (AMD EPYC).", "BoltzTraP2, band interpolation and Boltzmann transport (5 atoms, 7 bands, 356 irreducible k-points): 8 s on 4 vCPUs (Intel Xeon).", "BoltzTraP2, band interpolation and search for valleys (5 atoms, 7 bands, 356 irreducible k-points): 5 s on 4 vCPUs (Intel Xeon).", "Together these used 31 vCPU-minutes."]}}